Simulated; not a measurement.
{"title": "HF adding across the Si–N back bond (to *NH) of (*N)₂(*NH)SiF, with a second HF as the proton's relay, on amorphous Si₃N₄ with 4.3 F and 4.3 NH per nm², at site 2", "sort": "addition across a back bond", "process": "chemical etching, by neutral molecules or atoms in a vacuum, with no ions, light or solvent", "equation": "(*N)₂(*NH)SiF + HF(g) + HF(g) → (*N)₂SiF₂···*NH₂ + HF(g)", "notation": "A star marks an atom that is bound to the rest of the solid, a dot a dangling bond, and (g) one molecule or atom in the gas.", "surface": "amorphous Si₃N₄ with 4.3 F and 4.3 NH per nm². The values are those of this slab's site 2 alone, and a glass's other sites can differ widely, even with the same formula.", "molecules": ["HF, hydrogen fluoride"], "series": [{"series": "A molecule breaks one of a surface atom's bonds (the etchant: HF; the surface: amorphous Si₃N₄ with 4.3 F and 4.3 NH per nm²; the site: 2; the bond: to *NH (a back bond); the atom's end groups: F; the atom's bonds to the solid: 3)", "what_changes": "the proton's relay", "here": "HF"}, {"series": "A molecule breaks one of a surface atom's bonds (the etchant: HF; the proton's relay: HF; the surface: amorphous Si₃N₄ with 4.3 F and 4.3 NH per nm²; the site: 2; the atom's end groups: F; the atom's bonds to the solid: 3; the kind of bond: one to the solid)", "what_changes": "the bond", "here": "to *NH (a back bond)"}, {"series": "A molecule breaks one of a surface atom's bonds (the etchant: HF; the proton's relay: HF; the atom's end groups: F; the atom's bonds to the solid: 3; the kind of bond: one to the solid)", "what_changes": "the surface and its site, and where an atom has unlike bonds the one that breaks", "here": "amorphous Si₃N₄ with 4.3 F and 4.3 NH per nm²; site 2; (*N)₂(*NH)SiF; bond to *NH (a back bond)"}, {"series": "A molecule breaks one of a surface atom's bonds (the etchant: HF; the proton's relay: HF; the surface: amorphous Si₃N₄ with 4.3 F and 4.3 NH per nm²; the site: 2; the atom's end groups at first: F; the kind of bond: one to the solid; the earlier steps' gas: HF)", "what_changes": "the number of earlier steps on that atom, and where an atom has unlike bonds the one that breaks", "here": "0, (*N)₂(*NH)SiF, bond to *NH (a back bond)"}], "method": {"slab": "The slab was cut from a glass that learned NEP potentials quenched from the melt, and that r²SCAN+rVV10 relaxed to zero stress. Its lower part is held, and the cut bonds there are capped with H. The learned PET-MAD-S 1.6 annealed both the glass and the slab's top, and r²SCAN+rVV10 then chose among several forms. For this record DFT relaxed all but the 39 held atoms of the slab's 95 (Si₃₁N₄₁H₁₈F₅), in a periodic cell of 10.73 by 10.87 Å at 87° (1.16 nm²) that is 25 Å high. The cell's sides and the held atoms' places were set beforehand, with our DFT code, another plane-wave PAW code.", "dft": "Plane-wave PAW DFT in VASP 6.6.1, with a cutoff of 500 eV, the Γ point alone, Gaussian smearing of 0.01 eV and a dipole correction. Each gas is one molecule in a box, at the same cutoff. The PAW datasets are VASP's F_GW_new, H_GW, N_GW_new and Si, whose projectors are applied in real space on slabs. Structures were converged on r²SCAN+rVV10's own forces, to 0.03 eV/Å unless a doubt says otherwise, by our optimiser, in which a learned potential only chooses the next point. Each energy is then a single point from a fresh start, with its total moment held at a whole number. Where a closed shell on a slab had orbitals that polarise easily, or a narrow gap, a start with opposed moments was tried too, and a triplet if that won, if the gap was narrow or, in r²SCAN+rVV10, if one atom had filled and empty levels close together. A molecule with a small gap was tried at other total moments. Other methods began from r²SCAN+rVV10's moments, and on a slab kept an open shell's total. The lowest state is given, and that search can miss a lower one. The values in HSE06-D3(BJ), rev-vdW-DF2 and RPBE are such single points on r²SCAN+rVV10's structures, and not those methods' own minima or saddles. RPBE has no dispersion term, so can put a state that dispersion binds, as it does a large adsorbed molecule, far too high. Short launches in RPBE start each run, seed its spins, and print the charges of r²SCAN+rVV10's orbitals, which they then hold still. Their energies and forces, of which VASP can warn, aren't used. HSE06's exact exchange is on VASP's coarser grid (PRECFOCK = Fast), which by an estimate puts about 1% of such cases off by 0.02 to 0.05 eV, or over 10% of a small value.", "search": "Paths were searched with the potential PET-MAD (PET-MAD-S 1.6, learned from r²SCAN without spin), with D3(BJ) added. From 1 choice of reacting atoms it relaxed 240 poses with the bonds half made, tried to climb from 1 of them to saddles, and drove the bonds from 78 other starts, and found 0 paths. One of the lowest paths was then tried in DFT. A path, or another reaction altogether, may exist. Beside those counts, a second search from 21 new starts, with another learned potential, offered DFT one further path. The lowest product was also sought by a second search, from new starts. DFT also relaxed an adsorbed form that an earlier search had met on this surface, for this step or another. That gave the adsorbed complex.", "zero_point_terms": "They are harmonic, from the vibrations of 11 atoms at and around the reacting bonds, with all the others held. DFT's are from central differences of 0.03 Å, which soften the turning of an X–H, so that a free H₂'s or HF's reads up to about 200i cm⁻¹. "}, "known_errors": ["Where 17 saddles from the same search were set against experiments, mostly for small molecules on silicon and metals, r²SCAN+rVV10's energy from the gas was off by 0.38 eV on average (70% of their mean size), and too low in 16. Against seven measured activation energies of eliminations from silanes, halodisilanes and germanes in the gas, r²SCAN+rVV10 with zero-point terms was off by 0.18 eV on average (8%), and missed our mark on the changes between like reactions (0.28 eV off, or about 100% of their mean size). On those molecules ωB97M-V (7%) and CCSD(T) (5%) met our marks. The highest step of one atom's removal didn't predict the measured activation energies of eight whole etches of Si and SiO₂, and missed our mark. Three of those, all by halogens or their atoms, had a stage for which no path to a stable product was found, and the other five were off by 0.8 eV on average (about 80%). These checks, and any counts of repeated searches, are from calculations in our DFT code, another code. The quickest 26 of 28 steps that were searched afresh in both codes had the same sort of outcome, though in one a search found only a part of the path. Their r²SCAN+rVV10 barriers and other energies differed by a mean 0.018 eV (under 2%), and by at most 0.05 eV but for two reaction energies (0.13 and 0.28 eV), whose searches probably found different products. The other 2 weren't compared.", "In a random 44 steps with a whole barrier, a harder search from another seed moved that by a mean 0.04 eV (3%), and lowered no highest saddle by over 0.05 eV, but in two it found only a barrier 0.3 or 0.5 eV (5 or 48%) higher. Of eight with a partial or stray path, it lowered one by 1.05 eV (75% of those barriers' mean). Of 11 with no barrier, it gave a saddle in one. ", "Energies are electronic ones, extrapolated to no smearing, with no zero-point, thermal or entropy terms and no spin–orbit coupling. They hold for this slab and coverage, and the slab's size wasn't varied for this case."], "doubts": ["This is one patch of 1.2 nm² of one glass, whose sites differ from each other and from other patches'. Its top has tetrahedra that share an edge, which may be unusually reactive.", "Some of these results are doubtful; see the notes after them."], "reacting_bonds": {"mechanism_searched": "The reacting Si atom gains F, and its N gains H. The proton goes by way of a second HF, which takes it and gives up one of its own. The learned potential found no product in which those two stay apart, so they may keep a dative bond (···).", "where_the_product's_search_began": "by a relay", "bonds_to_form": ["Si62–F96", "F98–H97", "N68–H99"], "bonds_to_break": ["F96–H97", "F98–H99"], "bonds_free_to_break_or_stay": ["Si62–N68"]}, "outcome": "No path for this step was found, so the barrier is unknown. The search ended thus: “It reacted in another way first.” The product is the lowest that a separate search with the potential found, relaxed by DFT.", "values": [{"quantity": "barrier", "definition": "No path was found.", "eV": null}, {"quantity": "adsorption energy", "definition": "The energy of the adsorbed complex less that of the reactants apart. It's negative where the gas binds, before it reacts. Only places near the reacting sites were searched.", "eV": {"r²SCAN+rVV10": -1.18, "HSE06-D3(BJ)": -1.07, "rev-vdW-DF2": -1.09, "RPBE": -0.56}, "agreement": "The slab's 3 methods with dispersion agree on the sign, and span 0.11 eV, or 9% of r²SCAN+rVV10's value. RPBE, without dispersion, has the same sign as r²SCAN+rVV10.", "zero_point_term_to_add_eV": {"r²SCAN+rVV10": 0.16}}, {"quantity": "reaction energy, with further reactions", "definition": "The energy of the products apart less that of the reactants apart. It's negative where the step releases energy. It isn't that of the equation as written, since other bonds have changed too (in the surface after the step, Si46–N55 and N48–Si62 parted).", "eV": {"r²SCAN+rVV10": -2.92, "HSE06-D3(BJ)": -2.69, "rev-vdW-DF2": -2.67, "RPBE": -2.61}, "agreement": "The slab's 3 methods with dispersion agree on the sign, and span 0.25 eV, or 9% of r²SCAN+rVV10's value. RPBE, without dispersion, has the same sign as r²SCAN+rVV10.", "zero_point_term_to_add_eV": {"r²SCAN+rVV10": 0.15}}], "states": {"about": "All of these are r²SCAN+rVV10's, unless a key names another method. An atom's number is its place in the cell, and a bonded neighbour is any atom within about 1.3 times the sum of the covalent radii, which at a saddle can be a mere contact. Energies count from the surface before the step, with any arriving gas far away. Stiff vibrations are the harmonic ones above 1300 cm⁻¹, of the atoms around the reacting bonds alone. A slab's gap and edges are those of the whole thin slab at its k-points, surface states and underside included, so they aren't the material's own. Where a molecule has no bound empty level, its LUMO is a state of its box. The dipole is the whole cell's, and is positive where its positive end is on top. Bader's charges are from VASP's smooth valence density, in basins that critic2 found, and in tests lay up to 0.23 e from those of our DFT code (about 6% of Si's, and 10% of H's). ", "in_order": [{"state": "the surface before the step", "is": "a minimum", "lengths_Å": {"Si62–N68": 1.69}, "stiff_vibrations_per_cm": [3591], "bonded_neighbours_Å": {"Si62": "F92 1.59, N68 1.69, N56 1.80, N48 1.84", "N68": "H87 1.01, Si62 1.69, Si46 1.71"}, "bader_charges_e": {"Si62": 3.11, "N68": -2.0}, "gap_eV": {"r²SCAN+rVV10": 4.04, "HSE06-D3(BJ)": 4.97}, "band_edges_from_the_vacuum_eV": {"r²SCAN+rVV10": {"highest_filled": -6.24, "lowest_empty": -2.2}, "HSE06-D3(BJ)": {"highest_filled": -6.93, "lowest_empty": -1.96}}, "dipole_e_Å": -0.63, "angles_deg": {"Si62–N68–Si46": 113}}, {"state": "the first arriving gas", "is": "a molecule of HF", "lengths_Å": {"F96–H97": 0.92}, "stiff_vibrations_per_cm": [4055], "bonded_neighbours_Å": {"F96": "H97 0.92", "H97": "F96 0.92"}, "bader_charges_e": {"F96": -0.77, "H97": 0.77}, "homo_lumo_gap_eV": {"r²SCAN+rVV10": 9.72, "HSE06-D3(BJ)": 10.73}}, {"state": "the second arriving gas", "is": "a molecule of HF", "lengths_Å": {"F98–H99": 0.92}, "stiff_vibrations_per_cm": [4055], "bonded_neighbours_Å": {"F98": "H99 0.92", "H99": "F98 0.92"}, "bader_charges_e": {"F98": -0.77, "H99": 0.77}, "homo_lumo_gap_eV": {"r²SCAN+rVV10": 9.72, "HSE06-D3(BJ)": 10.73}}, {"state": "the adsorbed complex", "is": "a minimum off the path, the lowest that was found with the gas whole, which may lie at another site", "energy_eV": -1.18, "lengths_Å": {"F98–H97": 1.51, "F96–H97": 0.96, "F98–H99": 1.0, "H99–N70": 1.55, "F96–H88": 2.05}, "stiff_vibrations_per_cm": [2485, 3254, 3552], "bonded_neighbours_Å": {"N70": "Si69 1.77, Si71 1.81, Si60 1.83", "H88": "N67 1.02", "F96": "H97 0.96", "H97": "F96 0.96", "F98": "H99 1.00", "H99": "F98 1.00"}, "bader_charges_e": {"N70": -2.24, "H88": 0.53, "F96": -0.84, "H97": 0.81, "F98": -0.78, "H99": 0.71, "sum over the atoms from the gas": -0.1}, "gap_eV": {"r²SCAN+rVV10": 4.1, "HSE06-D3(BJ)": 5.03}, "dipole_e_Å": -0.99}, {"state": "the surface after the step", "is": "a minimum", "lengths_Å": {"Si62–F96": 1.59, "N68–H99": 1.02, "Si62–N68": 1.72}, "stiff_vibrations_per_cm": [3305, 3416], "bonded_neighbours_Å": {"Si62": "F92 1.59, F96 1.59, N56 1.70, N68 1.72", "N68": "H99 1.02, Si62 1.72, Si46 1.74", "F96": "Si62 1.59", "H99": "N68 1.02"}, "bader_charges_e": {"Si62": 3.2, "N68": -1.97, "F96": -0.85, "H99": 0.46}, "gap_eV": {"r²SCAN+rVV10": 4.45, "HSE06-D3(BJ)": 5.18}, "band_edges_from_the_vacuum_eV": {"r²SCAN+rVV10": {"highest_filled": -6.5, "lowest_empty": -2.05}, "HSE06-D3(BJ)": {"highest_filled": -7.19, "lowest_empty": -2.01}}, "dipole_e_Å": -0.71, "other_bonds_since_the_reactants": "Si46–N48 and N55–H87 formed, and Si46–N55, N48–Si62 and N68–H87 parted"}, {"state": "the leaving gas", "is": "a molecule of HF", "lengths_Å": {"F98–H97": 0.92}, "stiff_vibrations_per_cm": [4057], "bonded_neighbours_Å": {"H97": "F98 0.92", "F98": "H97 0.92"}, "bader_charges_e": {"H97": 0.77, "F98": -0.77}, "homo_lumo_gap_eV": {"r²SCAN+rVV10": 9.71, "HSE06-D3(BJ)": 10.73}}]}, "structures": {"about": "Positions in Å of the reacting groups and the atoms that hold them, with the vacuum along +z. The minima and saddles are r²SCAN+rVV10's. The slab is periodic in its plane, so two bonded atoms may be printed a cell apart.", "the surface before the step": "Si46 7.83 -0.53 11.52; N48 7.79 2.45 11.42; N56 4.75 1.27 12.22; Si62 6.46 1.75 12.49; N68 7.38 0.38 12.89; H87 7.42 -0.08 13.78; F92 6.31 2.78 13.69", "the surface after the step": "Si46 7.74 0.42 11.25; N48 8.13 2.14 11.14; N56 4.56 1.11 12.36; Si62 5.87 1.09 13.45; N68 7.29 0.28 12.92; H87 8.02 -1.53 13.40; F92 6.18 2.58 13.89; F96 5.40 0.36 14.78; H99 8.06 0.56 13.54"}, "notes_on_the_results": {"doubts": ["By the surface after the step, Si46–N55, N48–Si62 and N68–H87 parted too. The equation doesn't show that, and the energies include it."]}, "run_times": ["search for the lowest product with the learned potential PET-MAD and D3(BJ), 3 runs (97 to 99 atoms): 354 to 442 s each on 16 vCPUs (AMD EPYC, Intel Xeon).", "search for the step's paths with the learned potential PET-MAD and D3(BJ), 2 runs (99 atoms): 8,389 to 8,604 s each on 16 vCPUs (AMD EPYC, Intel Xeon).", "starts for a second search with the learned potential PET-MAD and D3(BJ), 2 runs (99 atoms): 197 to 552 s each on 8 vCPUs (AMD EPYC, Intel Xeon).", "searches for saddles and their ends with a learned potential, and not DFT, 2 runs (99 atoms): 39 to 45 s each on one shared H100.", "single points on a second search's paths with the learned potential PET-MAD and D3(BJ), 2 runs (99 atoms): 83 to 99 s each on 4 vCPUs (AMD EPYC, Intel Xeon).", "r²SCAN+rVV10 relaxation in VASP, with the learned potential PET-MAD choosing the steps, 8 runs (95 to 99 atoms): 179 to 639 s each on 32 vCPUs (AMD EPYC, Intel Xeon).", "r²SCAN+rVV10 single point in VASP, after a rough start in RPBE, 8 runs (95 to 99 atoms): 152 to 258 s each on 32 vCPUs (AMD EPYC, Intel Xeon).", "r²SCAN+rVV10 relaxation of a molecule in VASP, with the learned potential PET-MAD choosing the steps, 2 runs (2 atoms): 95 to 112 s each on 8 vCPUs (AMD EPYC).", "r²SCAN+rVV10 single point of a molecule in VASP, after a rough start in RPBE, 2 runs (2 atoms): 94 to 106 s each on 8 vCPUs (AMD EPYC).", "r²SCAN+rVV10 search for saddles and their ends in VASP, with the learned potential PET-MAD choosing the steps, 2 runs (99 atoms): 7,527 to 9,253 s each on 32 vCPUs (AMD EPYC, Intel Xeon).", "first guesses at the step's saddles with the learned potential PET-MAD and D3(BJ) (97 atoms): 352 s on 16 vCPUs (AMD EPYC).", "relaxations with a learned potential, and not DFT (97 atoms): 66 s on one shared H100.", "rev-vdW-DF2 single point of a molecule in VASP, after a rough start in RPBE, 2 runs (2 atoms): 30 to 34 s each on 8 vCPUs (AMD EPYC).", "RPBE single point of a molecule in VASP, after a rough start in RPBE, 2 runs (2 atoms): 16 to 20 s each on 8 vCPUs (AMD EPYC).", "HSE06-D3(BJ) single point of a molecule in VASP, after a rough start in RPBE, 2 runs (2 atoms): 25 to 30 s each on 8 vCPUs (AMD EPYC).", "rev-vdW-DF2 single point in VASP, after a rough start in RPBE, 3 runs (95 to 99 atoms): 154 to 173 s each on 16 vCPUs (AMD EPYC, Intel Xeon).", "RPBE single point in VASP, after a rough start in RPBE, 3 runs (95 to 99 atoms): 124 to 134 s each on 16 vCPUs (AMD EPYC, Intel Xeon).", "HSE06-D3(BJ) single point in VASP, after a rough start in RPBE, 3 runs (95 to 99 atoms): 200 to 242 s each on 32 vCPUs (AMD EPYC, Intel Xeon).", "r²SCAN+rVV10 force constants by finite differences in VASP, 3 runs (95 to 99 atoms): 1,469 to 3,128 s each on 32 vCPUs (AMD EPYC, Intel Xeon).", "r²SCAN+rVV10 force constants by finite differences in VASP, 2 runs (2 atoms): 218 to 263 s each on 8 vCPUs (AMD EPYC)."]}